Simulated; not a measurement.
{"formula": "Na6HF5", "space_group": "C2/m", "property": "relaxed structure and formation energy", "method": {"name": "r²SCAN", "program": "dft", "known_error": "On oxides and halides in our tests, it missed measured formation enthalpies by 0.07 eV per atom and volumes by 1% on average. Its competing phases and elements may have used any of our builds. Put on one zero, their energies agreed within 0.13 meV per atom in nine of ten, but about one magnetic run in fifty ended in another state."}, "notes": ["A learned potential took the relaxation's first steps, and DFT finished it. No distortion of lower symmetry was looked for, except any that an order of spins or orbitals brings, so the crystal may be unstable against one.", "The hull is built from a list of measured and predicted phases of these elements, in the same method. Most of those were relaxed by a learned potential and then loosely by DFT, which in a few left the potential's cell as it was.", "A label such as Na1 counts that element's sites, in the structure's order.", "The formation energy is relative to bcc Na, H₂ molecules and F₂ molecules.", "Our list of phases has no other structure of this formula, so none was compared.", "The gap in r²SCAN is typically 20 to 30% too narrow, by our tests."], "values": {"formation_energy_eV_per_atom": -2.505, "energy_above_hull_meV_per_atom": 3, "cohesive_energy_eV_per_atom": 3.6, "band_gap_eV": 6.0, "gap_is_direct": false, "least_direct_gap_eV": 6.15, "density_g_per_cm3": 2.63, "volume_Å3_per_atom": 12.33, "magnetic_order": "none", "dimensions_of_bonding": 3, "is_polar": false, "nearest_neighbours_Å": {"Na–F": 2.29, "Na–H": 2.33}, "neighbours": {"Na1": "5 F (1 at 2.29 and 4 at 2.31 Å) and 1 H at 2.34 Å [NaF₅H octahedron]", "Na2": "5 F (1 at 2.29, 3 at 2.31 and 1 at 2.32 Å) and 1 H at 2.33 Å [NaF₅H octahedron]", "H": "6 Na (4 at 2.33 and 2 at 2.34 Å)", "F1": "6 Na (2 at 2.29 and 4 at 2.31 Å)", "F2": "6 Na at 2.31 Å", "F3": "6 Na (2 at 2.29, 2 at 2.31 and 2 at 2.32 Å)"}, "shortest_distances_of_other_pairs_Å": {"Na–Na": 3.25}, "lowest_mixture_of_other_formulas": [{"formula": "NaF", "space_group": "Fm-3m", "share_of_atoms": 0.833, "formation_energy_eV_per_atom": -2.951, "structure_is_from": "the Materials Project"}, {"formula": "NaH", "space_group": "Fm-3m", "share_of_atoms": 0.167, "formation_energy_eV_per_atom": -0.288, "structure_is_from": "the Materials Project"}], "energy_above_that_mixture_meV_per_atom": 3}, "structure": {"cell": {"a": 5.659, "b": 9.801, "c": 5.659, "beta": 109.49}, "sites": [["Na", "4i", 0.2527, 0, 0.7472], ["Na", "8j", 0.2478, 0.3316, 0.7488], ["H", "2a", 0, 0, 0], ["F", "2d", 0, 0.5, 0.5], ["F", "4g", 0, 0.3334, 0], ["F", "4h", 0, 0.1669, 0.5]], "relaxed_in": "r²SCAN", "before_relaxation": {"source": "a calculated one from the Alexandria database", "space_group": "C2/m", "cell": {"a": 5.771, "b": 9.995, "c": 5.772, "beta": 109.5}, "sites": [["Na", "4i", 0.2521, 0, 0.7478], ["Na", "8j", 0.2485, 0.332, 0.7493], ["H", "2a", 0, 0, 0], ["F", "2d", 0, 0.5, 0.5], ["F", "4g", 0, 0.3335, 0], ["F", "4h", 0, 0.1668, 0.5]]}}, "notes_on_the_results": {"notes": ["Through its 1 H and 5 F, each Na shares edges with 12 Na, and corners with 6 Na (Na–F/H–Na 179 to 180°).", "The relaxed crystal is itself among the listed phases, one from Alexandria.", "No moments survive from a start with parallel spins.", "The band gap is indirect, from the zone-boundary point k = (0, 1, 0.5) to the zone-boundary point k = (0, 0, 0.5). The least direct gap lies at the zone-boundary point k = (0, 0, 0.5). Here k is in the reciprocal axes of the conventional cell."]}, "run_times": {"relaxation_and_ground_state": ["The learned potential PET-MAD, first guess at the structure, which DFT may not use (12 atoms): 15 s on 4 vCPUs (Intel Xeon).", "r²SCAN single point, 2 runs (12 atoms): 7 s (4×4×4 k-mesh, spin-polarised) and 14 s (256 k-points) on 4 vCPUs (AMD EPYC).", "r²SCAN relaxation (12 atoms, 4×4×4 k-mesh, 4 steps): 17 s on 4 vCPUs (Intel Xeon).", "r²SCAN single point with band energies (12 atoms, 4×4×4 k-mesh, bands at 129 k-points): 7 s on 16 vCPUs (AMD EPYC).", "r²SCAN single point with band energies (12 atoms, 4×4×4 k-mesh, bands at 39 k-points): 8 s on 4 vCPUs (AMD EPYC).", "Together these used 5.9 vCPU-minutes."]}}